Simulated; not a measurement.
{"material": "amorphous SiO₂/largely crystalline HfO₂ with an oxide layer of Sm", "family": "dipole layers between amorphous silica and largely crystalline hafnia", "design": {"dopant": "Sm", "codopant": null, "share": 50}, "added_cations_1e14_per_cm2": {"Sm": 7.26}, "method": "Learned potentials made this structure. NEP89 quenched the two films, and PET-MAD relaxed them, and then, with every mass set to 25 u, melted the middle of the stack at 5000 K, held it at 3200 K for 4.5 ps, cooled it to 1400 K in 9 ps and then to 100 K, and relaxed it. r²SCAN in our DFT code at 500 eV (PAW, Γ point, dipole correction) then relaxed it for up to 12 steps, towards 0.12 eV/Å. Atoms tagged 0 stayed where the potentials put them, and those tagged 2 moved as one body. The undoped stacks' and crystalline oxides' values were calculated beforehand in our DFT code, with the same PAW files. A threshold shift is the vacuum step of a blank, which is the same stack with a layer of HfO₂, less this stack's. The learned potential is poor for open 4f shells, so it melted Y in place of Sm, and only the DFT relaxation tells the two apart. There Sm is trivalent, with its 4f electrons held in the core, so their levels are left out of the gap.", "check_against_measurements": "This method missed its check: for six elements, differences between mean shifts were 0.32 V off, where 0.25 was allowed and predicting no change gives 0.44. That supports a large change's direction, and not its size. The other quantities are unchecked. No measured shift was compared for Sm.", "limits": "There is no silicon channel, gate metal or fixed charge, and the layer was put at the interface by hand. The potentials have no explicit long-range electrostatics. PET-MAD's energies favour large dipoles more than r²SCAN's do, so it probably exaggerates differences between layers. The slab's free faces can set its gap. The melt's height is fixed by an assumed volume for each oxide, which the added thickness mostly repeats.", "note": "This is one small glass. Its step scatters from glass to glass by 0.6 to 1.2 V, depending on the layer, so only the mean of many is a prediction. A state's shares are as our DFT code divides it among the atoms, and another division would give other shares.", "caution": "Some of these results are doubtful; see the notes after them.", "zero_of_the_shifts": "The blank only adds HfO₂ to HfO₂, which should shift nothing, yet its vacuum step lies 0.26 ± 0.05 V from that of the stack with no layer, for an unknown cause. So the zero of these shifts is unsure by about that much, and those from the blank were mostly more negative than the measured ones.", "threshold_shift_of_all_cells_V": {"mean": -0.612, "standard_error": 0.08, "cells": 127, "mean_from_the_stack_with_no_layer": -0.344}, "r2SCAN": {"vacuum_step_hafnia_less_silica_eV": -1.265, "slab_gap_eV": 4.165, "highest_filled_state_shares": {"Si": 0.0, "O": 0.92, "Hf": 0.02, "Sm": 0.05}, "lowest_empty_state_shares": {"Si": 0.01, "O": 0.46, "Hf": 0.1, "Sm": 0.43}, "threshold_shift_V": -0.576, "largest_force_left_eV_per_angstrom": 0.065, "dopants": {"Sm": {"effective_coordination_number": 5.37, "oxygen_bond_angstrom": 2.325, "share_of_its_oxygens_on_Si": 0.33, "share_of_its_oxygens_on_Hf": 0.63}}, "Si_O_Si_bridges": 46, "oxygens_on_one_Si": 5, "O_O_bonds": 0}, "structure_from_the_learned_potentials": {"cell_angstrom": [10.5, 10.5, 30.0], "elements": "Si O O O O Si Si O O O Si O Si O O Si Si O Si Si O O O O O O O Si O O Si O O O O O O O Si O Si Si O O Si O Si O O O O Si O O O O Si O O O Si O O Si O O Si O O Si Si Si O O O O Hf O O Hf Hf O O O O O Hf O O O O O Hf O O O Hf O O O O O O Hf O O Hf Hf Hf O O O O O Hf O O Hf Hf Hf O O Hf O O Hf O O O O Hf Hf O O Hf O Hf O Hf Hf O Hf Hf O O Sm Sm O Sm O Sm Sm Sm Sm O O O O O Sm O O O O", "tags": "11111010010010001101010101001101001111001001101010010010000111100101101111211121121112111212112221221111212212122111111222222121212211222212222211111111111111111111", "positions_angstrom": [[6.917, 4.258, 12.476], [4.531, 0.57, 14.765], [2.789, 8.8, 10.937], [8.522, 9.713, 12.879], [5.994, 5.373, 11.787], [1.683, 9.349, 6.214], [9.266, 6.691, 9.932], [3.358, 4.165, 8.81], [4.925, 0.256, 5.972], [8.707, 7.972, 10.799], [9.61, 0.079, 6.399], [5.833, 0.377, 8.439], [2.736, 1.988, 11.703], [0.012, 7.313, 9.091], [5.95, 8.423, 5.643], [5.747, 9.278, 8.709], [8.504, 2.47, 10.322], [9.961, 3.117, 10.605], [7.364, 8.308, 6.487], [4.905, 0.763, 13.238], [2.105, 6.207, 8.058], [9.658, 5.577, 11.006], [8.967, 1.576, 6.221], [5.454, 5.192, 18.812], [4.511, 8.769, 7.763], [5.436, 8.888, 10.222], [7.072, 8.589, 8.07], [4.584, 9.181, 6.169], [8.39, 0.99, 11.005], [1.957, 0.602, 12.235], [1.116, 0.447, 8.52], [1.568, 3.06, 11.944], [8.209, 4.13, 6.911], [3.106, 8.949, 5.491], [9.468, 7.3, 13.258], [3.661, 5.096, 12.973], [6.468, 0.879, 12.901], [4.426, 10.06, 12.323], [8.014, 2.541, 7.143], [8.266, 6.064, 8.811], [9.349, 8.514, 12.169], [0.682, 6.831, 7.686], [0.907, 7.991, 6.608], [0.408, 8.99, 12.116], [4.349, 8.766, 11.418], [1.533, 2.036, 8.505], [8.026, 0.76, 12.575], [8.243, 2.182, 8.715], [1.455, 5.044, 10.339], [2.145, 10.183, 7.526], [6.48, 2.259, 6.735], [1.576, 9.779, 11.338], [10.131, 0.107, 7.956], [10.202, 5.732, 7.03], [8.773, 1.888, 13.46], [7.892, 6.78, 6.318], [8.597, 5.654, 7.261], [3.987, 2.076, 7.545], [8.492, 9.428, 6.079], [8.162, 4.895, 13.442], [0.349, 4.34, 11.304], [3.804, 6.133, 10.364], [7.439, 3.37, 11.211], [5.31, 1.259, 7.176], [0.48, 10.253, 5.52], [3.383, 1.919, 10.218], [3.064, 2.584, 8.743], [1.005, 10.396, 9.996], [4.649, 7.493, 12.331], [2.675, 5.5, 9.378], [4.453, 5.939, 11.889], [9.594, 5.696, 13.704], [9.016, 10.346, 19.105], [5.455, 0.207, 18.958], [1.967, 9.343, 22.695], [8.987, 5.129, 18.772], [7.084, 9.417, 19.183], [7.279, 9.706, 17.244], [8.965, 9.343, 22.693], [3.698, 9.584, 19.099], [1.83, 6.373, 20.286], [3.717, 9.017, 24.508], [3.71, 5.804, 20.842], [9.81, 2.943, 15.85], [0.293, 0.182, 20.856], [1.962, 1.37, 22.493], [7.218, 3.972, 18.702], [0.257, 5.271, 20.906], [1.988, 2.626, 18.102], [5.466, 4.091, 22.693], [3.676, 2.76, 20.161], [8.967, 4.095, 22.697], [5.583, 6.46, 20.32], [7.56, 7.642, 19.915], [3.715, 1.324, 24.448], [0.215, 6.576, 24.458], [3.717, 10.456, 22.977], [7.226, 4.173, 16.72], [7.216, 6.575, 24.453], [1.967, 4.095, 22.692], [2.314, 8.06, 19.148], [7.159, 0.162, 20.847], [3.665, 0.224, 20.823], [5.482, 1.687, 20.372], [0.218, 3.765, 24.507], [5.132, 8.15, 19.317], [5.466, 7.871, 24.083], [0.215, 10.458, 22.978], [7.9, 3.251, 15.17], [7.214, 3.765, 24.509], [8.791, 2.361, 18.359], [0.215, 9.019, 24.507], [8.964, 1.371, 22.497], [5.665, 2.658, 18.541], [3.849, 3.655, 18.086], [7.389, 1.476, 15.783], [3.824, 4.953, 16.492], [8.997, 1.538, 20.318], [9.013, 6.297, 20.381], [8.965, 7.871, 24.084], [8.967, 6.622, 22.499], [3.717, 6.575, 24.455], [5.465, 2.619, 24.083], [5.463, 1.37, 22.497], [0.215, 1.325, 24.45], [1.922, 1.68, 20.245], [7.214, 9.016, 24.508], [1.873, 0.185, 18.79], [5.464, 6.618, 22.5], [0.03, 7.661, 20.203], [8.966, 2.62, 24.083], [1.965, 7.872, 24.087], [0.194, 2.671, 20.106], [7.216, 5.304, 20.85], [0.216, 5.21, 22.984], [5.467, 9.341, 22.691], [3.717, 5.209, 22.982], [7.216, 1.324, 24.454], [0.355, 9.323, 19.201], [7.216, 5.207, 22.982], [1.964, 6.622, 22.502], [1.966, 2.62, 24.079], [7.217, 10.458, 22.98], [3.716, 3.766, 24.507], [4.035, 2.095, 12.708], [0.112, 8.136, 15.389], [2.38, 0.952, 16.374], [10.278, 8.96, 17.36], [3.129, 6.872, 17.152], [2.015, 5.376, 18.549], [9.087, 0.577, 16.829], [0.075, 3.774, 17.945], [3.98, 3.718, 14.616], [5.616, 0.642, 16.676], [0.165, 4.659, 12.985], [4.158, 2.323, 16.636], [6.223, 3.514, 13.765], [2.185, 2.577, 14.933], [7.293, 2.697, 20.469], [0.423, 2.17, 13.945], [2.004, 7.569, 15.654], [3.776, 9.731, 17.134], [0.391, 0.299, 15.395], [9.915, 5.939, 15.247]]}, "structure_after_r2SCAN": {"cell_angstrom": [10.5, 10.5, 30.0], "elements": "Si O O O O Si Si O O O Si O Si O O Si Si O Si Si O O O O O O O Si O O Si O O O O O O O Si O Si Si O O Si O Si O O O O Si O O O O Si O O O Si O O Si O O Si O O Si Si Si O O O O Hf O O Hf Hf O O O O O Hf O O O O O Hf O O O Hf O O O O O O Hf O O Hf Hf Hf O O O O O Hf O O Hf Hf Hf O O Hf O O Hf O O O O Hf Hf O O Hf O Hf O Hf Hf O Hf Hf O O Sm Sm O Sm O Sm Sm Sm Sm O O O O O Sm O O O O", "tags": "11111010010010001101010101001101001111001001101010010010000111100101101111211121121112111212112221221111212212122111111222222121212211222212222211111111111111111111", "positions_angstrom": [[6.978, 4.256, 12.423], [4.534, 0.563, 14.744], [2.813, 8.779, 10.925], [8.554, 9.693, 12.874], [6.054, 5.373, 11.736], [1.683, 9.349, 6.214], [9.269, 6.681, 9.925], [3.358, 4.165, 8.81], [4.925, 0.256, 5.972], [8.721, 7.959, 10.8], [9.61, 0.079, 6.399], [5.833, 0.377, 8.439], [2.814, 1.972, 11.639], [0.012, 7.313, 9.091], [5.95, 8.423, 5.643], [5.747, 9.278, 8.709], [8.53, 2.441, 10.305], [10.002, 3.064, 10.596], [7.364, 8.308, 6.487], [4.932, 0.734, 13.219], [2.105, 6.207, 8.058], [9.656, 5.535, 10.968], [8.967, 1.576, 6.221], [5.708, 5.152, 18.781], [4.511, 8.769, 7.763], [5.455, 8.897, 10.227], [7.072, 8.589, 8.07], [4.584, 9.181, 6.169], [8.393, 0.951, 10.965], [2.014, 0.596, 12.186], [1.116, 0.447, 8.52], [1.666, 3.06, 11.834], [8.209, 4.13, 6.911], [3.106, 8.949, 5.491], [9.521, 7.262, 13.216], [3.674, 5.061, 12.832], [6.493, 0.823, 12.882], [4.431, 10.002, 12.362], [8.014, 2.541, 7.143], [8.266, 6.064, 8.811], [9.38, 8.497, 12.161], [0.682, 6.831, 7.686], [0.907, 7.991, 6.608], [0.441, 8.988, 12.119], [4.37, 8.74, 11.415], [1.533, 2.036, 8.505], [8.05, 0.732, 12.541], [8.243, 2.182, 8.715], [1.455, 5.076, 10.325], [2.145, 10.183, 7.526], [6.48, 2.259, 6.735], [1.606, 9.762, 11.317], [10.131, 0.107, 7.956], [10.202, 5.732, 7.03], [8.808, 1.882, 13.369], [7.892, 6.78, 6.318], [8.597, 5.654, 7.261], [3.987, 2.076, 7.545], [8.492, 9.428, 6.079], [8.235, 4.885, 13.379], [0.369, 4.322, 11.258], [3.844, 6.154, 10.301], [7.475, 3.36, 11.161], [5.31, 1.259, 7.176], [0.48, 10.253, 5.52], [3.454, 1.86, 10.164], [3.064, 2.584, 8.743], [1.007, 10.376, 9.988], [4.694, 7.463, 12.31], [2.675, 5.5, 9.378], [4.504, 5.924, 11.81], [9.671, 5.665, 13.655], [9.265, 10.316, 19.075], [5.699, 0.169, 18.944], [2.221, 9.345, 22.644], [9.187, 5.138, 18.698], [7.332, 9.379, 19.158], [7.522, 9.642, 17.222], [9.219, 9.345, 22.643], [3.951, 9.564, 19.119], [2.072, 6.349, 20.24], [3.971, 9.019, 24.457], [3.958, 5.775, 20.794], [9.923, 2.86, 15.746], [0.561, 0.177, 20.806], [2.216, 1.372, 22.443], [7.458, 3.936, 18.646], [0.498, 5.258, 20.854], [2.226, 2.631, 18.128], [5.72, 4.093, 22.643], [3.942, 2.762, 20.132], [9.221, 4.097, 22.646], [5.835, 6.425, 20.281], [7.785, 7.6, 19.872], [3.97, 1.326, 24.397], [0.469, 6.578, 24.408], [3.972, 10.458, 22.926], [7.407, 4.129, 16.659], [7.47, 6.577, 24.402], [2.221, 4.097, 22.641], [2.554, 8.08, 19.214], [7.414, 0.144, 20.805], [3.916, 0.234, 20.798], [5.73, 1.677, 20.332], [0.473, 3.767, 24.456], [5.37, 8.118, 19.296], [5.72, 7.873, 24.033], [0.469, 10.46, 22.927], [8.036, 3.232, 15.081], [7.469, 3.767, 24.458], [9.017, 2.361, 18.315], [0.469, 9.021, 24.456], [9.218, 1.373, 22.446], [5.906, 2.605, 18.466], [4.088, 3.664, 18.064], [7.561, 1.442, 15.659], [4.098, 4.986, 16.495], [9.244, 1.531, 20.268], [9.253, 6.268, 20.331], [9.219, 7.873, 24.034], [9.221, 6.624, 22.449], [3.971, 6.577, 24.405], [5.719, 2.622, 24.032], [5.718, 1.372, 22.446], [0.47, 1.327, 24.399], [2.161, 1.705, 20.186], [7.468, 9.018, 24.457], [2.156, 0.18, 18.746], [5.718, 6.62, 22.449], [0.245, 7.627, 20.101], [9.22, 2.622, 24.032], [2.219, 7.874, 24.037], [0.42, 2.66, 20.081], [7.466, 5.278, 20.812], [0.47, 5.212, 22.934], [5.721, 9.344, 22.641], [3.971, 5.211, 22.932], [7.471, 1.326, 24.404], [0.626, 9.32, 19.185], [7.471, 5.209, 22.931], [2.219, 6.624, 22.452], [2.22, 2.622, 24.029], [7.471, 10.46, 22.93], [3.97, 3.768, 24.457], [4.095, 2.059, 12.655], [0.326, 8.154, 15.268], [2.554, 0.85, 16.325], [10.643, 9.006, 17.313], [3.476, 7.012, 17.1], [2.264, 5.404, 18.49], [9.317, 0.572, 16.758], [0.327, 3.846, 17.756], [4.068, 3.76, 14.598], [5.808, 0.634, 16.655], [0.233, 4.635, 12.921], [4.315, 2.35, 16.599], [6.312, 3.497, 13.706], [2.221, 2.628, 14.994], [7.531, 2.681, 20.42], [0.546, 2.072, 13.793], [2.262, 7.514, 15.498], [4.02, 9.562, 17.134], [0.576, 0.184, 15.197], [10.033, 5.867, 15.19]]}, "notes_on_the_results": {"known_limit": "Where our DFT code holds a lanthanide's 4f shell in the core, it uses pslibrary's PAW files with an added f projector. That projector was set by agreement with VASP, so a repeat in VASP isn't wholly independent. "}, "run_times": ["melt and quench of 2 cells with the learned potential PET-MAD, 64 runs (164 atoms): 2,172 to 5,386 s each on 4 vCPUs (AMD EPYC, Intel Xeon).", "r²SCAN relaxation in our DFT code, 128 runs (164 atoms): 154 to 1,190 s each on 16 vCPUs (AMD EPYC, Intel Xeon).", "HSE06 single point in our DFT code, 4 runs (164 atoms): 457 to 624 s each on 16 vCPUs (AMD EPYC)."]}